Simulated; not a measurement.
{"material": "amorphous Zn₅₀In₂₉Ga₂₁ oxide", "nominal_atomic_percent": {"Ga": 9.33, "In": 12.89, "O": 55.56, "Zn": 22.22}, "how_its_cells_were_made": "The learned potential PET-MAD-S 1.6 cooled 6 melts of about 99 atoms (starting temperature 2900 to 3900 K) at 64 to 86 K/ps, with its pressure corrected to DFT's, to 45% of their starting temperature, and then to 300 K in a few ps. VASP, in r²SCAN+rVV10 without spin, then relaxed each glass's atoms and volume at 0 K. Springs kept the hot anions from pairing. So fast a quench leaves more disorder than a real glass has, and the composition may really crystallise or unmix.", "cell": "Number 3 of 6. One cell's values scatter about the glass's.", "atoms_in_the_cell": {"Ga": 10, "In": 12, "O": 55, "Zn": 22}, "structure": {"method": "A learned potential's quench, last relaxed in r²SCAN+rVV10 by our DFT code.", "cubic_cell_side_angstrom": 10.737, "positions_angstrom": {"Ga": [[7.67, 7.0, 4.61], [2.82, 9.73, 3.82], [8.51, 9.98, 6.29], [2.39, 3.04, 9.58], [0.28, 4.65, 4.23], [4.16, 7.35, 8.06], [0.92, 0.34, 9.1], [5.27, 4.58, 8.47], [3.66, 6.54, 0.03], [7.66, 2.36, 0.72]], "In": [[8.09, 1.34, 3.88], [2.06, 5.4, 7.42], [5.0, 2.02, 2.93], [8.13, 5.58, 10.39], [10.51, 2.85, 1.08], [8.81, 1.55, 8.67], [5.71, 6.5, 2.34], [10.53, 8.89, 4.22], [9.87, 6.75, 7.07], [6.05, 9.71, 4.56], [4.92, 1.27, 9.79], [10.1, 10.45, 1.0]], "O": [[6.2, 5.86, 4.25], [0.01, 8.82, 2.16], [1.45, 3.92, 0.23], [4.19, 5.17, 1.43], [2.08, 10.03, 7.86], [4.38, 1.99, 0.94], [6.09, 3.61, 7.05], [6.64, 8.33, 3.09], [4.23, 3.22, 9.33], [1.94, 8.1, 3.97], [5.62, 10.15, 10.56], [3.35, 8.2, 9.63], [1.96, 6.65, 0.68], [4.74, 2.5, 4.9], [8.17, 5.96, 6.14], [10.03, 4.03, 2.81], [4.94, 7.62, 0.85], [4.1, 9.86, 5.12], [5.06, 0.63, 7.84], [1.37, 10.63, 4.59], [0.9, 3.01, 5.05], [6.56, 3.22, 1.94], [8.87, 3.65, 0.08], [9.33, 10.58, 4.66], [5.42, 6.09, 7.33], [0.62, 6.52, 8.57], [5.39, 8.69, 7.68], [9.16, 3.24, 7.54], [10.71, 0.93, 7.55], [7.06, 0.52, 5.68], [6.35, 0.37, 2.93], [3.29, 10.17, 2.09], [9.78, 6.69, 0.22], [8.22, 10.29, 8.12], [1.61, 3.49, 8.01], [1.63, 5.54, 3.31], [2.71, 7.37, 6.89], [7.92, 3.28, 4.5], [9.31, 7.17, 3.8], [7.39, 8.5, 5.76], [8.36, 7.11, 8.67], [3.33, 4.94, 5.69], [2.78, 2.66, 2.97], [8.79, 1.36, 1.83], [7.06, 1.7, 9.88], [6.26, 4.9, 9.98], [8.41, 9.16, 0.7], [3.62, 5.68, 9.07], [10.28, 1.28, 10.19], [2.37, 1.21, 9.97], [0.46, 5.64, 5.83], [0.74, 1.15, 1.9], [10.18, 8.78, 6.38], [7.63, 5.92, 1.75], [0.25, 9.45, 9.85]], "Zn": [[8.03, 4.39, 2.92], [1.58, 8.3, 8.81], [0.62, 5.77, 10.4], [6.92, 7.31, 7.36], [6.7, 9.69, 1.46], [2.44, 6.57, 4.98], [5.73, 1.79, 6.44], [0.84, 10.32, 6.43], [3.99, 9.27, 0.47], [7.93, 4.0, 6.3], [3.88, 10.0, 7.1], [5.3, 4.86, 5.64], [5.21, 3.83, 0.52], [2.94, 3.24, 4.87], [9.3, 8.39, 9.79], [6.41, 9.93, 8.74], [1.06, 1.6, 3.74], [9.01, 7.52, 1.87], [2.49, 4.4, 1.99], [1.33, 7.33, 2.26], [0.17, 2.78, 6.87], [2.61, 1.14, 1.32]]}}, "density": {"method": "The volume that VASP's r²SCAN+rVV10 gave after the learned potential's quench.", "known_error": "It was 4% from the measured density (root mean square) in 45 oxide glasses and dense films.", "g_per_cm3": 5.89}, "thermal_conductivity": {"method": "Calculated by the harmonic theory of Allen and Feldman, in r²SCAN+rVV10 without spin, by our plane-wave PAW DFT code. That relaxed the cell's atoms again at its volume, to 0.003 eV/Å, and found its force constants by perturbation theory, at 500 eV and Γ. They were interpolated to 4×4×4 wavevectors, with the long-ranged forces of the Born charges. A mode's diffusivity sums its couplings to the others by the heat flux, and we gave that sum's delta function a Gaussian's standard deviation of 0.97 meV, which is four spacings of the lower half of the modes. The modes have Bose–Einstein statistics, and the structure is frozen at every temperature. Anharmonicity, the long free paths of sound waves, any electrons' heat and a film's interfaces are left out.", "known_error": "It usually reads low, and it failed its check on films. For about 55 bulk oxide glasses at room temperature, it gave a median 0.8 of the measured value, and 0.65 to 1.1 for eight in ten. About a quarter of those were measured as diffusivities, which we multiplied by our own heat capacities. For 19 oxide and nitride films the median was 0.8 too, but that range was 0.5 to 1.6, and it predicted the changes between one laboratory's films no better than assuming none. In–Zn and In–Ga–Zn oxides read 0.45 to 0.75, and no oxide of Hf or Zr could be checked. Other temperatures are nearly unchecked, and the cold values can be much lower still, as Si₃N₄'s was at 100 K.", "at_300_k_w_per_m_k": 0.796, "along_x_y_and_z_at_300_k_w_per_m_k": [0.776, 0.773, 0.837], "by_temperature_w_per_m_k": {"100 K": 0.461, "150 K": 0.598, "200 K": 0.69, "250 K": 0.752, "300 K": 0.796, "400 K": 0.848, "500 K": 0.876, "600 K": 0.892}}, "dielectric_response": {"method": "Perturbation theory in r²SCAN+rVV10 by our DFT code, on a shifted 2×2×2 mesh, with the ions' part from the harmonic modes at Γ. One soft mode can dominate that part in a cell.", "known_error": "These weren't themselves checked against measurements. In 356 oxide cells both constants were a median 2% above those of a method in VASP, whose static constant erred by about 25% against measured oxides. That one was 1.6 to 1.8 times too high for five of nine films with much La or Zr, and only 0.4 to 0.6 of the four highest measured constants, those of Nb₂O₅, SrTa₂O₆, LaLuO₃ and a bismuth borate.", "electronic_dielectric_constant": 4.15, "static_dielectric_constant": 16.5, "mean_born_charges_e": {"Ga": 2.89, "In": 3.15, "O": -2.07, "Zn": 2.14}}, "run_times": ["r²SCAN+rVV10 relaxation, perturbation theory with a field and Allen–Feldman sums in our DFT code (99 atoms): 595 s on 16 vCPUs (AMD EPYC)."]}